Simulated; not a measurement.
{"formula": "CsNaSb2", "space_group": "Pnma", "property": "relaxed structure and formation energy", "method": {"name": "r²SCAN+rVV10", "program": "dft"}, "notes": ["A learned potential took the relaxation's first steps, and DFT finished it. No distortion of lower symmetry was looked for, except any that an order of spins or orbitals brings, so the crystal may be unstable against one.", "The values with spin–orbit coupling rest on a further run, with no atom moved. All the others leave it out.", "The hull is built from a list of measured and predicted phases of these elements, in the same method. Most of those were relaxed by a learned potential and then loosely by DFT, which in a few left the potential's cell as it was.", "The states at the Fermi level are averaged over about 0.1 eV.", "A label such as Sb1 counts that element's sites, in the structure's order.", "The formation energy is relative to bcc Cs, bcc Na and rhombohedral Sb.", "Our list of phases has no other structure of this formula, so none was compared."], "structure": {"cell": {"a": 10.263, "b": 4.454, "c": 13.211}, "sites": [["Cs", "4c", 0.0919, 0.25, 0.1173], ["Na", "4c", 0.0185, 0.25, 0.6265], ["Sb", "4c", 0.2007, 0.25, 0.4313], ["Sb", "4c", 0.2152, 0.25, 0.8104]], "relaxed_in": "r²SCAN+rVV10", "before_relaxation": {"source": "a calculated one from the Alexandria database", "space_group": "Pnma", "cell": {"a": 10.321, "b": 4.644, "c": 13.405}, "sites": [["Cs", "4c", 0.0978, 0.25, 0.1226], ["Na", "4c", 0.0163, 0.25, 0.6236], ["Sb", "4c", 0.2079, 0.25, 0.4308], ["Sb", "4c", 0.2117, 0.25, 0.8157]]}}, "values": {"formation_energy_eV_per_atom": -0.486, "energy_above_hull_meV_per_atom": 43, "cohesive_energy_eV_per_atom": 2.36, "band_gap_eV": 0.0, "states_at_fermi_level_per_eV_per_atom": 0.17, "unenhanced_sommerfeld_coefficient_mJ_per_K2_per_mol_of_atoms": 0.39, "density_g_per_cm3": 4.39, "volume_Å3_per_atom": 37.74, "magnetic_order": "none", "formation_energy_with_spin_orbit_eV_per_atom": -0.489, "band_gap_with_spin_orbit_eV": 0.0, "states_at_fermi_level_with_spin_orbit_per_eV_per_atom": 0.17, "dimensions_of_bonding": 3, "is_polar": false, "nearest_neighbours_Å": {"Sb–Sb": 2.87, "Na–Sb": 3.16, "Cs–Sb": 3.92}, "neighbours": {"Cs": "9 Sb at 3.92 to 4.30 Å, 4 Na (2 at 4.21 and 2 at 4.58 Å) and 4 Cs (2 at 4.26 and 2 at 4.45 Å)", "Na": "5 Sb at 3.16 to 3.26 Å, 4 Na (2 at 4.03 and 2 at 4.45 Å) and 4 Cs (2 at 4.21 and 2 at 4.58 Å)", "Sb1": "2 Sb at 2.87 Å (102° apart), 3 Na (1 at 3.19 and 2 at 3.26 Å) and 4 Cs (2 at 3.94, 1 at 4.07 and 1 at 4.30 Å)", "Sb2": "2 Sb at 2.87 Å, 2 Na at 3.16 and 3.22 Å and 5 Cs (2 at 3.92, 2 at 3.98 and 1 at 4.25 Å)"}, "lowest_mixture_of_other_formulas": [{"formula": "CsSb", "space_group": "P2_12_12_1", "share_of_atoms": 0.5, "formation_energy_eV_per_atom": -0.621, "structure_is_from": "the Materials Project"}, {"formula": "NaSb", "space_group": "P2_1/c", "share_of_atoms": 0.5, "formation_energy_eV_per_atom": -0.437, "structure_is_from": "the Materials Project"}], "energy_above_that_mixture_meV_per_atom": 43}, "notes_on_the_results": {"notes": ["No moments survive from a start with parallel spins.", "It has no gap, as the valence and conduction bands overlap, by at least 0.23 eV.", "With spin–orbit coupling it has no gap, as the valence and conduction bands overlap by at least 0.20 eV. Without it there is none, as they overlap by at least 0.23 eV. The two overlaps come from different k-points, so a change in them needn't all be the coupling's."], "on_the_method": {"known_error": "On compounds with a large volume per atom in our tests, it missed measured formation enthalpies by 0.06 eV per atom and volumes by 1.7% on average. Its competing phases and elements may have used any of our builds. Put on one zero, their energies agreed within 0.13 meV per atom in nine of ten, but about one magnetic run in fifty ended in another state."}}, "run_times": {"relaxation_and_ground_state": ["The learned potential PET-MAD, first guess at the structure, which DFT may not use (16 atoms): 13 s on 4 vCPUs (AMD EPYC).", "r²SCAN+rVV10 single point, 2 runs (16 atoms): 25 s (60 k-points, light settings) and 43 s (16 k-points, spin-polarised) on 4 vCPUs (Intel Xeon).", "r²SCAN+rVV10 single point (16 atoms, 60 k-points, spin-polarised, light settings): 16 s on 16 vCPUs (Intel Xeon).", "r²SCAN+rVV10 relaxation, 2 runs (16 atoms): 32 s (162 k-points, 6 steps) and 41 s (72 k-points, 10 steps) on 16 vCPUs (Intel Xeon).", "r²SCAN+rVV10 single point with band energies, 3 runs (16 atoms, 84 k-points): from 17 s (bands at 25 k-points) to 33 s (bands at 102 k-points) on 16 vCPUs (Intel Xeon), summing to 77 s.", "r²SCAN+rVV10 single point with density of states (16 atoms, 63 k-points, 504-point k-mesh for the density of states): 57 s on 16 vCPUs (Intel Xeon).", "r²SCAN+rVV10+SOC single point with density of states (16 atoms, 63 k-points, 504-point k-mesh for the density of states): 19 min on 16 vCPUs (Intel Xeon).", "r²SCAN+rVV10+SOC single point with band energies (16 atoms, 63 k-points, bands at 14 k-points): 33 s on 16 vCPUs (Intel Xeon).", "Together these used 6.2 vCPU-hours."]}}